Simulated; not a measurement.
{"formula": "InSn2Sb", "space_group": "I-42d", "property": "electric field gradients and quadrupole couplings", "method": {"name": "r²SCAN+rVV10", "program": "dft", "known_error": "In our tests on 74 crystals, 83 quadrupole couplings of various elements lay typically 10% from the measured ones, and within 25% four times in five, though small ones can be far off."}, "notes": ["The gradients are for atoms at rest. Vzz is the tensor's principal value of largest size. A coupling is the size of eQVzz/h, for the isotope's tabulated quadrupole moment Q (Stone, IAEA, INDC(NDS)-0833, 2021).", "Spin–orbit coupling is left out, which can move the gradients at and beside In, Sn and Sb. In our tests it moved some heavy elements' by next to nothing, and Bi's in Bi₂Se₃ by over half."], "caution": "Some of these results are doubtful; see the notes after them.", "values": {"sites": {"In": {"Vzz_1e21_V_per_m2": -0.04}, "Sn": {"Vzz_1e21_V_per_m2": -21.5, "asymmetry": 0.58}, "Sb": {"Vzz_1e21_V_per_m2": 1.23, "asymmetry": 0.0, "Vzz_axis": "along c", "isotope": "121Sb", "quadrupole_coupling_size_MHz": 16.2, "highest_NQR_line_MHz": 4.85}}}, "structure": {"cell": {"a": 6.555, "c": 13.112}, "sites": [["In", "4a", 0, 0, 0], ["Sn", "8d", 0.2428, 0.25, 0.125], ["Sb", "4b", 0, 0, 0.5]], "relaxed_in": "r²SCAN+rVV10", "starting_structure": "a calculated one from the Alexandria database"}, "ground_state": {"method": "r²SCAN+rVV10", "program": "dft", "energy_above_hull_meV_per_atom": 114, "magnetic_order": "none"}, "notes_on_the_results": {"notes": ["By Löwdin's projections, Sb's p orbital along the axis of Vzz holds 1.10 electrons, and the two across it 1.11 each on average. These counts move charge from anions to cations, so they compare only between sites with like neighbours, and to about 0.03 electron. In our tests an imbalance of under 0.2 electron followed the gradient poorly.", "At In and Sn, a coarser mesh of k-points may change the gradient by up to a quarter, or by 0.04 × 10²¹ V/m² where it is small.", "At In the asymmetry comes out as 0.00, and 115In's coupling and highest NQR line as 0.679 and 0.113 MHz. Only Vzz is given as a value, and it shows only that the gradient is near zero, since in a metal so small a one may be mostly the k-mesh's noise.", "The remaining notes are on the crystal's structure and ground state.", "The ground state's bands, in r²SCAN+rVV10, touch or overlap only slightly, and that functional can close a real gap."]}, "run_times": {"this_property": ["r²SCAN+rVV10 single point with electric field gradients, 2 runs (8 atoms): 16 s (800 k-points) and 22 s (1,600 k-points) on 16 vCPUs (AMD EPYC).", "r²SCAN+rVV10 single point (8 atoms, 392 k-points): 51 s on 4 vCPUs (AMD EPYC).", "Together these used 14 vCPU-minutes."]}}